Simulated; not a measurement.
{"formula": "Fe2(SeO3)3", "space_group": "P6_3/m", "property": "dielectric response", "method": {"name": "r²SCAN+U (U = 2.5 eV on Fe) finite displacements for the vibrations and the Born charges, by forces and Berry phases, and HSE06 perturbation theory for the electronic permittivity, at 0 K, in its magnetic order", "program": "dft", "known_error": "In our tests of this method on magnetic insulators in which HSE06 gave a value, most of them with a U, the electronic permittivity was typically 5% from the measured one (12 crystals, whose mean errors reached 10%), and the static one typically 7% (15, many measured at room temperature, whose mean errors reached 21%)."}, "notes": ["Perturbation theory here doesn't take r²SCAN with spin, so the electronic permittivity is HSE06's, on the same structure.", "The indices and the reflectance, at normal incidence, hold well below the gap and above the vibrations, and the polarisability is by Clausius and Mossotti's relation. A single permittivity is a mean over directions, and the single index and the reflectance follow from the mean electronic permittivity. The principal indices are listed lowest first, and the birefringence is their spread.", "Tensors have x along a and y in the plane of a and b, and a Born tensor is that of the atom at its site's listed position, with a row for each direction of the field. An element's sites are numbered in the structure's order.", "The listed frequencies are harmonic, at Γ and transverse, with each degenerate set given once. Stability away from Γ wasn't calculated.", "The remaining notes are on the crystal's structure and ground state.", "In our tests on oxides, the gap in r²SCAN with a U missed measured ones by 0.5 eV on average, and was about as often too wide as too narrow.", "r²SCAN+U can choose the wrong magnetic order, or give one to a crystal that really has none."], "structure": {"cell": {"a": 7.942, "c": 7.371}, "sites": [["Fe", "4f", "1/3", "2/3", 0.0467], ["Se", "6h", 0.3056, 0.0331, 0.25], ["O", "6h", 0.1203, 0.5221, 0.25], ["O", "12i", 0.1781, 0.7599, 0.5706]], "relaxed_in": "r²SCAN+U (U = 2.5 eV on Fe)", "starting_structure": "a measured one from the Crystallography Open Database"}, "values": {"static_permittivity": 9.76, "electronic_permittivity": 3.72, "ionic_permittivity": 6.04, "refractive_index": 1.93, "principal_refractive_indices": [1.888, 1.888, 2.006], "birefringence": 0.118, "reflectance_below_the_gap": 0.1, "electronic_polarisability_Å3_per_formula_unit": 22.8, "static_permittivity_tensor": [[8.99, 0, 0], [0, 8.99, 0], [0, 0, 11.3]], "electronic_permittivity_tensor": [[3.56, 0, 0], [0, 3.56, 0], [0, 0, 4.02]], "born_charges_e": [{"site": "Fe", "mean": 3.94, "tensor": [[3.7, -0.63, 0], [0.63, 3.7, 0], [0, 0, 4.42]]}, {"site": "Se", "mean": 3.11, "tensor": [[1.58, -0.1, 0], [-1.08, 4.07, 0], [0, 0, 3.67]]}, {"site": "O1", "mean": -2.05, "tensor": [[-1.59, -1.78, 0], [-0.69, -2.65, 0], [0, 0, -1.92]]}, {"site": "O2", "mean": -1.84, "tensor": [[-2.26, 0.12, 1.12], [-0.35, -0.92, 0.44], [1.52, -0.03, -2.35]]}], "infrared_active_frequencies_cm-1": [173, 195, 226, 233, 311, 321, 352, 415, 426, 655, 807, 853], "permittivity_that_each_adds": [0.36, 0.9, 1.68, 0.52, 0.31, 0.0, 0.03, 0.66, 0.53, 0.57, 0.33, 0.15], "other_optical_frequencies_cm-1": [75, 85, 98, 99, 107, 110, 121, 129, 149, 151, 168, 199, 201, 201, 218, 222, 227, 235, 320, 324, 334, 339, 346, 350, 357, 364, 372, 407, 429, 433, 436, 451, 463, 631, 681, 726, 734, 766, 834, 861, 881, 914], "highest_polar_longitudinal_frequency_cm-1": 921}, "ground_state": {"method": "r²SCAN+U", "program": "dft", "energy_above_hull_meV_per_atom": 0, "magnetic_order": "antiferromagnetic"}, "notes_on_the_results": {"notes": ["Of the 6.04 that the ions add to the mean permittivity, 1.68 comes from the vibration at 226 cm⁻¹ (kinetic energy 69% O, 18% Fe and 13% Se), 0.90 from that at 195 cm⁻¹ (70% O and 30% Fe) and 0.66 from that at 415 cm⁻¹ (88% O). The lowest vibration that adds 0.1 or more is at 173 cm⁻¹ (68% Se and 24% O), and adds 0.36. The polar vibrations' mean frequency, weighted by what each adds and taken over inverse squares, is 258 cm⁻¹.", "The lowest optical vibration's kinetic energy is 61% O, 24% Fe and 15% Se, and the highest one's 90% O.", "The structure's symmetry forbids piezoelectricity.", "For comparison, the crystal was relaxed again and calculated wholly in PBEsol, with a U of 3.5 eV on Fe. Its volume there is 0.3% smaller. That gives a mean electronic permittivity of 4.60 and a static one of 11.5, with the lowest vibration at 74 cm⁻¹. That relaxation, and any run in PBEsol with phonons or Berry phases, count in this record's times, but not in its values."]}, "run_times": {"this_property": ["r²SCAN+U finite-difference Γ-point phonons with their ground state (28 atoms, 4×4×4 k-mesh, spin-polarised): 24 min on 16 vCPUs (AMD EPYC).", "r²SCAN+U single point with Berry-phase polarisation, 17 runs (28 atoms, 4×4×4 k-mesh, spin-polarised): 87 s to 4.1 min each on 16 vCPUs (AMD EPYC), summing to 52 min.", "HSE06 single point (28 atoms, 3×3×3 k-mesh, spin-polarised): 69 s on 16 vCPUs (AMD EPYC).", "HSE06 DFPT permittivity and Born charges with their ground state (28 atoms, 3×3×3 k-mesh, spin-polarised): 23 min on 32 vCPUs (AMD EPYC).", "PBEsol+U single point (28 atoms, 3×3×3 k-mesh, spin-polarised): 19 s on 4 vCPUs (AMD EPYC).", "PBEsol+U single point (28 atoms, 5×5×5 k-mesh, spin-polarised): 20 s on 16 vCPUs (AMD EPYC).", "PBEsol+U relaxation (28 atoms, 3×3×3 k-mesh, spin-polarised, 6 steps): 15 s on 16 vCPUs (AMD EPYC).", "PBEsol+U single point with band energies, 4 runs (28 atoms, 5×5×5 k-mesh, spin-polarised): from 23 s (bands at 21 k-points) to 45 s (bands at 59 k-points) on 16 vCPUs (AMD EPYC), summing to 2.1 min.", "PBEsol+U DFPT Γ-point phonons, permittivity and Born charges with their ground state (28 atoms, 4×4×4 k-mesh, 4×4×4 k-mesh for the field's response in a reduced basis, spin-polarised): 26 min on 32 vCPUs (AMD EPYC).", "Together these used 47 vCPU-hours."]}}